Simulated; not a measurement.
{"material": "P4/mmm MnGa(101) on P6₃/mmc Ta₂AlC(0001)", "family": "joints between two conductors", "design": {"substrate": "Ta2AlC", "film": "MnGa", "fit": 1}, "method": "One abrupt interface between two stoichiometric slabs in vacuum, at 0 K, with the film strained to the substrate. Indices are on the axes of each space group's standard setting. Each crystal was relaxed beforehand in r²SCAN+rVV10 in VASP. The learned potential PET-MAD ranked its faces and endings, and with D3 chose the arrangement, and but for magnetic metals and some other magnets set the film's thinning and inner displacements and each slab's far face, which DFT holds as they are. r²SCAN+rVV10 in our DFT code (PAW, 480 eV, dipole correction) relaxed up to 6 Å on each side of the interface, and the same atoms of each slab alone, for up to three pairs of endings. The values are those of the pair with the highest work of separation less the cost of its two cuts, which is the potential's less what the bare slabs gain in DFT.", "check_against_measurements": {"summary": "The works were compared with published values for 30 pairs. The 6 pairs of solid elements, whose values rest on estimated surface energies, were 0.27 J/m² off (root mean square), but the 24 of a metal on a carbide, nitride or boride, mostly measured as liquid drops and then raised by 28% (the median by which the solid metals' calculated surface energies exceed their liquids' measured surface tensions), were 1.3 J/m² too high on average, and their differences hardly beat predicting none (1.15 against 1.26 J/m²). The work functions of 41 faces, nearly all of elements, were 0.31 eV off, and 0.11 eV too low on average. Works between other compounds, and the distance, are unchecked. About a fifth of the library was added after this comparison: most of its magnets, ordered alloys and semimetals, every crystal of over 24 atoms, and those with Pr, Nd or a noble gas.", "properties": {"work of separation": {"bar": "missed, with an error in a change of 1.18 J/m², against a bar of 0.45 and 1.44 for predicting no change", "least_change_taken_as_resolved": "1.45 J/m²"}, "contact potential": {"bar": "missed, with an error in a change of 0.41 eV, against a bar of 0.30 and 0.82 for predicting no change", "least_change_taken_as_resolved": "0.45 eV"}}}, "warnings": ["r²SCAN often makes a magnetic metal's moments too large, as it may MnGa's.", "Nothing tests how far the two crystals would react in time, or whether this interface could be grown. Other faces, endings or oxygen contents can give very different values."], "caution": "Some of these results are doubtful; see the notes after them.", "substrate": {"formula": "Ta2AlC", "space_group": "P6_3/mmc", "lattice_lengths_A": [3.068, 3.068, 13.912], "face": "(0001)", "cells_in_the_ending": 1, "outer_planes_before_relaxing": "Ta, C at 1.3 Å, Ta at 2.5 Å", "on_the_relaxed_bare_face": "each element's outermost atom lies at a depth of 0.0 Å for Ta, 1.2 Å for C and 4.7 Å for Al", "bare_work_function_eV": 5.14}, "film": {"formula": "MnGa", "space_group": "P4/mmm", "lattice_lengths_A": [2.766, 2.766, 3.642], "face": "(101)", "cells_in_the_ending": 1, "outer_planes_before_relaxing": "Mn₂Ga₂, Mn₂Ga₂ at 2.2 Å", "on_the_relaxed_bare_face": "each element's outermost atom lies at a depth of 0.0 Å for Ga and 0.2 Å for Mn", "note": "The lattice lengths are the unstrained crystal's, and the bare levels the strained film's.", "bare_work_function_eV": 4.62}, "fit": "2 cells of MnGa(101) on 6 of Ta₂AlC(0001), with [010] along [1-100], in 48.9 Å² and 96 atoms; the film is strained by +0.6% and −3.9% in the plane and +1.8% along its normal", "values": {"work_of_separation_J_per_m2": 4.14, "shortest_distance_across_A": 2.62, "contact_potential_eV": -0.52}, "standard_errors": {}, "definitions": {"work_of_separation_J_per_m2": "The energy to part the interface into two relaxed slabs, with the film still strained.", "shortest_distance_across_A": "The shortest distance between an atom of the substrate and one of the film.", "contact_potential_eV": "The film's work function less the substrate's, on the bare faces that join."}, "search": ["the learned potential PET-MAD, with D3's dispersion, relaxed 32 placings of 2 pairs of endings, and has a work of separation of 5.36 J/m² for this one", "Ta₂AlC ends, before relaxing and in one cell of its face, in Ta, C at 1.3 Å, Ta at 2.5 Å", "MnGa ends, before relaxing and in one cell of its face, in Mn₂Ga₂, Mn₂Ga₂ at 2.2 Å", "MnGa's (101) is (111) on the fcc-like axes that are often used for it", "the potential has no spin, and was given V in place of Mn", "in the search, magnetic MnGa kept its bulk's structure throughout"], "other_endings": [], "bonding": "shortest distance across 2.62 Å (Ga–Ta, the film's atom first); contacts within 1.17 times their covalent radii and 0.7 Å of both atoms' shortest: Ga–Ta 12.3 per nm² at 2.62–2.79 Å, Mn–Ta 16.4 per nm² at 2.77–2.87 Å", "magnetism": ["bulk MnGa is antiferromagnetic, with 3.4 µB on Mn, which came lowest from 6 collinear starts in VASP's r²SCAN before it was relaxed, by 32 meV for each magnetic atom; longer and non-collinear orders weren't tried, and the real crystal's may differ", "in our DFT code's spheres, which differ from VASP's, its magnetic atoms nearest the interface have 3.4 µB on Mn, against 3.8 µB on Mn at the bare face; inside the slab they have 3.4 µB on Mn", "MnGa's cells are counted as magnetic ones, and its slab's moments needn't cancel", "with spins started as in the bulk, the joined cell has 1.3 µB, and its parts 0.0"], "moments_of_the_structures_atoms_bohr_magnetons": [0.06, 0.02, 0.0, 0.0, 0.0, 0.0, 0.0, -0.09, 0.06, 0.02, 0.0, 0.0, 0.0, -0.0, -0.01, -0.02, 0.06, 0.02, 0.0, 0.0, -0.0, 0.0, 0.01, 0.02, 0.06, 0.02, 0.0, 0.0, -0.0, 0.01, 0.01, -0.07, 0.06, 0.02, 0.0, 0.0, 0.0, -0.0, -0.01, 0.07, 0.06, 0.02, 0.0, 0.0, -0.0, 0.0, -0.0, 0.09, 3.83, 0.02, -3.83, -0.02, 3.39, -0.0, -3.39, 0.0, 3.37, -0.0, -3.37, -0.0, 3.36, -0.0, -3.35, 0.0, 3.23, -0.0, -3.24, 0.01, 3.39, -0.05, -3.35, 0.03, 3.83, 0.02, -3.82, -0.02, 3.39, -0.0, -3.39, 0.0, 3.37, 0.0, -3.37, 0.0, 3.35, -0.0, -3.36, 0.0, 3.24, -0.01, -3.23, 0.0, 3.35, -0.03, -3.39, 0.05], "structure": {"cell_A": [[0.0, 5.314, 0.0], [-9.204, 0.0, 0.0], [0.0, 0.0, 38.4]], "symbols": "Al Ta C Ta Al Ta C Ta Al Ta C Ta Al Ta C Ta Al Ta C Ta Al Ta C Ta Al Ta C Ta Al Ta C Ta Al Ta C Ta Al Ta C Ta Al Ta C Ta Al Ta C Ta Mn Ga Mn Ga Mn Ga Mn Ga Mn Ga Mn Ga Mn Ga Mn Ga Mn Ga Mn Ga Mn Ga Mn Ga Mn Ga Mn Ga Mn Ga Mn Ga Mn Ga Mn Ga Mn Ga Mn Ga Mn Ga Mn Ga Mn Ga Mn Ga", "substrate_atoms": 48, "positions_from_the_learned_potential_A": [[-6.14, 1.77, 6.53], [-4.6, 0.89, 8.75], [-6.14, 5.31, 10.01], [-6.14, 1.77, 11.27], [-4.6, 0.89, 13.49], [-6.13, 1.77, 15.71], [-6.13, 5.3, 16.97], [-4.59, 0.88, 18.24], [-7.67, 4.42, 6.53], [-6.14, 3.54, 8.75], [-7.67, 2.66, 10.01], [-7.67, 4.43, 11.27], [-6.14, 3.54, 13.49], [-7.68, 4.43, 15.7], [-7.67, 2.65, 16.97], [-6.13, 3.54, 18.19], [-3.07, 1.77, 6.53], [-1.54, 0.89, 8.75], [-3.07, 5.31, 10.01], [-3.07, 1.77, 11.27], [-1.53, 0.89, 13.49], [-3.07, 1.78, 15.71], [-3.07, 5.31, 16.97], [-1.53, 0.89, 18.19], [-4.6, 4.42, 6.53], [-3.07, 3.54, 8.75], [-4.6, 2.66, 10.01], [-4.6, 4.43, 11.27], [-3.07, 3.54, 13.49], [-4.6, 4.43, 15.71], [-4.6, 2.65, 16.97], [-3.07, 3.53, 18.25], [-9.2, 1.77, 6.53], [-7.67, 0.89, 8.75], [-9.2, 5.31, 10.01], [-9.2, 1.77, 11.27], [-7.67, 0.89, 13.49], [-9.2, 1.77, 15.7], [-9.2, 5.31, 16.97], [-7.67, 0.87, 18.25], [-1.53, 4.42, 6.53], [-0.0, 3.54, 8.75], [-1.53, 2.66, 10.01], [-1.53, 4.43, 11.27], [-0.0, 3.54, 13.49], [-1.53, 4.42, 15.71], [-1.53, 2.65, 16.97], [-9.2, 3.53, 18.24], [-3.04, 2.05, 31.87], [-5.34, 3.38, 31.87], [-7.64, 2.05, 31.87], [-0.74, 3.38, 31.87], [-1.36, 2.05, 29.63], [-3.66, 3.38, 29.63], [-5.96, 2.05, 29.63], [-8.26, 3.38, 29.63], [-8.88, 2.05, 27.39], [-1.98, 3.38, 27.39], [-4.28, 2.05, 27.39], [-6.58, 3.38, 27.39], [-7.2, 2.05, 25.14], [-0.29, 3.38, 25.14], [-2.59, 2.05, 25.14], [-4.89, 3.38, 25.14], [-5.51, 2.05, 22.9], [-7.81, 3.38, 22.9], [-0.91, 2.05, 22.9], [-3.21, 3.38, 22.9], [-3.83, 2.05, 20.66], [-6.13, 3.38, 20.66], [-8.43, 2.05, 20.66], [-1.53, 3.38, 20.66], [-3.04, 4.71, 31.87], [-5.34, 0.72, 31.87], [-7.64, 4.71, 31.87], [-0.74, 0.72, 31.87], [-1.36, 4.71, 29.63], [-3.66, 0.72, 29.63], [-5.96, 4.71, 29.63], [-8.26, 0.72, 29.63], [-8.88, 4.71, 27.39], [-1.98, 0.72, 27.39], [-4.28, 4.71, 27.39], [-6.58, 0.72, 27.39], [-7.2, 4.71, 25.14], [-0.29, 0.72, 25.14], [-2.59, 4.71, 25.14], [-4.89, 0.72, 25.14], [-5.51, 4.71, 22.9], [-7.81, 0.72, 22.9], [-0.91, 4.71, 22.9], [-3.21, 0.72, 22.9], [-3.83, 4.71, 20.66], [-6.13, 0.72, 20.66], [-8.43, 4.71, 20.66], [-1.53, 0.72, 20.66]], "relaxed_positions_A": [[-6.14, 1.77, 6.53], [-4.6, 0.89, 8.75], [-6.14, 5.31, 10.01], [-6.14, 1.77, 11.27], [-4.6, 0.89, 13.49], [-6.13, 1.78, 15.73], [-6.13, 5.3, 16.98], [-4.58, 0.86, 18.19], [-7.67, 4.42, 6.53], [-6.14, 3.54, 8.75], [-7.67, 2.66, 10.01], [-7.67, 4.43, 11.27], [-6.14, 3.54, 13.49], [-7.66, 4.43, 15.73], [-7.65, 2.66, 16.98], [-6.13, 3.55, 18.3], [-3.07, 1.77, 6.53], [-1.54, 0.89, 8.75], [-3.07, 5.31, 10.01], [-3.07, 1.77, 11.27], [-1.53, 0.89, 13.49], [-3.06, 1.77, 15.73], [-3.05, 5.32, 16.98], [-1.52, 0.9, 18.3], [-4.6, 4.42, 6.53], [-3.07, 3.54, 8.75], [-4.6, 2.66, 10.01], [-4.6, 4.43, 11.27], [-3.07, 3.54, 13.49], [-4.6, 4.43, 15.72], [-4.61, 2.66, 16.99], [-3.07, 3.53, 18.21], [-9.2, 1.77, 6.53], [-7.67, 0.89, 8.75], [-9.2, 5.31, 10.01], [-9.2, 1.77, 11.27], [-7.67, 0.89, 13.49], [-9.2, 1.77, 15.72], [-9.21, 5.32, 16.98], [-7.67, 0.87, 18.21], [-1.53, 4.42, 6.53], [-0.0, 3.54, 8.75], [-1.53, 2.66, 10.01], [-1.53, 4.43, 11.27], [0.0, 3.54, 13.49], [-1.53, 4.44, 15.73], [-1.53, 2.64, 16.98], [-9.18, 3.52, 18.19], [-3.06, 2.04, 31.84], [-5.36, 3.37, 31.84], [-7.66, 2.04, 31.84], [-0.75, 3.37, 31.84], [-1.37, 2.04, 29.6], [-3.67, 3.37, 29.6], [-5.97, 2.04, 29.6], [-8.27, 3.37, 29.6], [-8.89, 2.04, 27.36], [-1.99, 3.37, 27.36], [-4.29, 2.04, 27.36], [-6.59, 3.37, 27.36], [-7.22, 2.04, 25.12], [-0.31, 3.37, 25.15], [-2.62, 2.05, 25.12], [-4.91, 3.37, 25.14], [-5.49, 2.03, 22.94], [-7.82, 3.38, 22.89], [-0.89, 2.05, 22.95], [-3.2, 3.37, 22.85], [-3.83, 2.08, 20.56], [-6.13, 3.36, 20.91], [-8.48, 2.09, 20.56], [-1.52, 3.38, 20.51], [-3.06, 4.7, 31.84], [-5.36, 0.72, 31.84], [-7.66, 4.7, 31.84], [-0.75, 0.72, 31.84], [-1.37, 4.7, 29.6], [-3.67, 0.72, 29.6], [-5.97, 4.7, 29.6], [-8.27, 0.72, 29.6], [-8.89, 4.7, 27.36], [-1.99, 0.72, 27.36], [-4.29, 4.7, 27.36], [-6.59, 0.72, 27.36], [-7.22, 4.7, 25.12], [-0.31, 0.71, 25.14], [-2.62, 4.7, 25.12], [-4.91, 0.72, 25.15], [-5.49, 4.71, 22.95], [-7.81, 0.72, 22.85], [-0.89, 4.68, 22.94], [-3.22, 0.72, 22.89], [-3.88, 4.74, 20.56], [-6.12, 0.73, 20.51], [-8.43, 4.74, 20.56], [-1.53, 0.7, 20.91]], "largest_force_eV_per_A": 0.079}, "notes_on_the_results": {"warnings": ["Real MnGa of this structure is a ferromagnet (arXiv:1309.0298), unlike this order."]}, "run_times": ["structure search with the learned potential PET-MAD and D3 (96 atoms): 170 s on 16 vCPUs (AMD EPYC).", "r²SCAN+rVV10 relaxation of a slab in our DFT code, 3 runs (48 to 96 atoms): 46 to 884 s each on 16 vCPUs (AMD EPYC, Intel Xeon).", "r²SCAN+rVV10 single point of a slab in our DFT code (96 atoms): 799 s on 60 vCPUs (Intel Xeon).", "r²SCAN+rVV10 single point of a slab in our DFT code, 2 runs (48 atoms): 21 to 238 s each on 16 vCPUs (AMD EPYC, Intel Xeon)."]}